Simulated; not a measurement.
{"formula": "MgZn2P2", "space_group": "P-3m1", "property": "Seebeck coefficient against doping and temperature", "of": {"carriers": "electrons"}, "method": {"name": "Boltzmann equation at a constant relaxation time, on HSE06's bands with spin–orbit coupling, as our own script fitted them to its levels and r²SCAN's", "program": "The DFT code and BoltzTraP2 26.3.1", "known_error": "In our tests on 16 doped crystals with gaps under 1 eV in r²SCAN, it missed 66 measured coefficients by 20 μV/K in the median, and nine in ten by under 70."}, "notes": ["BoltzTraP2 interpolated the bands from 582 k-points that symmetry leaves distinct, and misses further points near the edges by about 1 meV.", "Each mass is that of one parabolic band with as many electrons and the same conductivity or Seebeck coefficient.", "The values without an axis are for grains of all orientations side by side.", "While one sign of carrier conducts, the coefficient depends on how the relaxation time changes with energy, and not on its length. The second set of values has scattering in proportion to the density of states, which in doped crystals missed measurements by more, nearly always falling short, and sometimes had the wrong sign.", "Doping only moves the Fermi level in the static crystal's bands, which is crude at 10²¹ per cm³. Phonon drag and polarons are left out, and whether the crystal can be so doped or so heated isn't calculated."], "caution": "Some of these results are doubtful; see the notes after them.", "values": {"net_doping_per_cm3": [1e+18, 1e+19, 1e+20, 1e+21], "seebeck_coefficient_microvolt_per_K": {"300 K": [-466, -271, -106, -40], "600 K": [-567, -370, -189, -74], "900 K": [-632, -437, -248, -103]}, "seebeck_coefficient_with_scattering_by_density_of_states_microvolt_per_K": {"300 K": [-413, -221, -67, -22], "600 K": [-501, -305, -123, -37], "900 K": [-556, -360, -171, -57]}, "seebeck_coefficient_by_axis_microvolt_per_K": {"a": {"300 K": [-468, -273, -109, -43], "600 K": [-574, -377, -197, -79], "900 K": [-642, -447, -259, -108]}, "c": {"300 K": [-462, -267, -100, -27], "600 K": [-551, -354, -170, -55], "900 K": [-606, -411, -222, -83]}}, "conductivity_over_relaxation_time_1e18_per_ohm_m_s": {"300 K": [0.12, 1.2, 12, 92], "600 K": [0.12, 1.1, 11, 90], "900 K": [0.11, 1.1, 10, 88]}, "conductivity_over_relaxation_time_by_axis_1e18_per_ohm_m_s": {"a": {"300 K": [0.12, 1.2, 12, 110], "600 K": [0.12, 1.2, 12, 110], "900 K": [0.11, 1.1, 11, 100]}, "c": {"300 K": [0.13, 1.3, 12, 58], "600 K": [0.11, 1.1, 10, 58], "900 K": [0.093, 0.92, 8.6, 56]}}, "undoped_seebeck_coefficient_microvolt_per_K": {"600 K": -587, "900 K": -390}, "undoped_seebeck_coefficient_with_scattering_by_density_of_states_microvolt_per_K": {"600 K": -790, "900 K": -517}, "undoped_seebeck_coefficient_by_axis_microvolt_per_K": {"a": {"600 K": -601, "900 K": -422}, "c": {"600 K": -558, "900 K": -319}}, "undoped_conductivity_over_relaxation_time_1e18_per_ohm_m_s": {"600 K": 8.1e-05, "900 K": 0.0082}, "undoped_conductivity_over_relaxation_time_by_axis_1e18_per_ohm_m_s": {"a": {"600 K": 8.2e-05, "900 K": 0.0086}, "c": {"600 K": 8e-05, "900 K": 0.0075}}, "undoped_carriers_of_each_sign_per_cm3": {"600 K": 540000000000000.0, "900 K": 5.6e+16}, "fermi_level_above_the_conduction_band_bottom_eV": {"300 K": [-0.07, -0.01, 0.09, 0.33], "600 K": [-0.21, -0.09, 0.06, 0.32], "900 K": [-0.37, -0.19, 0.01, 0.3]}, "conductivity_mass_in_electron_masses": {"300 K": [0.23, 0.23, 0.24, 0.31], "600 K": [0.24, 0.25, 0.25, 0.31], "900 K": [0.26, 0.27, 0.27, 0.32]}, "seebeck_mass_in_electron_masses": {"300 K": [0.81, 0.81, 0.84, 1.3], "600 K": [0.88, 0.89, 0.94, 1.3], "900 K": [0.99, 1.0, 1.0, 1.2]}, "highest_power_factor_over_relaxation_time_1e10_W_per_m_K2_s": {"300 K": 16, "600 K": 52, "900 K": 96}, "doping_at_that_power_factor_per_cm3": {"300 K": 6e+20, "600 K": 6e+20, "900 K": 7e+20}, "seebeck_coefficient_at_that_power_factor_microvolt_per_K": {"300 K": -51, "600 K": -93, "900 K": -122}, "with_a_coefficient_of_at_least_100_microvolt_per_K": {"highest_power_factor_over_relaxation_time_1e10_W_per_m_K2_s": {"300 K": 13, "600 K": 52}, "doping_at_that_power_factor_per_cm3": {"300 K": 7e+19, "600 K": 5e+20}, "seebeck_coefficient_at_that_power_factor_microvolt_per_K": {"300 K": -131, "600 K": -101}}, "gap_of_these_bands_eV": 1.22}, "structure": {"cell": {"a": 3.922, "c": 6.484}, "sites": [["Mg", "1a", 0, 0, 0], ["Zn", "2d", "1/3", "2/3", 0.3675], ["P", "2d", "1/3", "2/3", 0.7562]], "relaxed_in": "r²SCAN", "starting_structure": "a calculated one, made by putting other elements into a structure from the Materials Project or the Crystallography Open Database and relaxing it with the learned potential PET-OMat"}, "ground_state": {"method": "r²SCAN", "program": "dft", "energy_above_hull_meV_per_atom": 0, "magnetic_order": "none"}, "notes_on_the_results": {"notes": ["The bands are r²SCAN's, corrected by a fit to HSE06's own levels at 64 k-points. Near the edges the fit misses a point that is left out of it by about 8 meV, on average.", "The bands have a gap of 1.22 eV, against a gap of 0.92 eV in r²SCAN with spin–orbit coupling.", "Within 0.3 eV of their bottom, the conduction bands have minima at a point near k = (0.42, 0, 0.35) (6 valleys). Here k is in the reciprocal axes of the conventional cell. Valleys with a barrier of under 15 meV between them count as one.", "The undoped values hang on the gap, and the coefficient above all on the assumption that electrons and holes have the same relaxation time. At 600 and 900 K they hold only for a perfect crystal, since a real one's defects can outnumber so few carriers. At 600 K the coefficient can be tens of μV/K off, since the sums count no state over 18 kT from the Fermi level. At 300 K the gap is too wide for the sums to give them.", "The highest power factor is sought among the dopings of 10¹⁷ to 10²¹ per cm³ that give the coefficient the carriers' own sign, and leave the Fermi level within 0.5 eV of the gap. At 300 and 600 K its coefficient is under 100 μV/K in size, so the carriers' own conduction of heat would leave a poor thermoelectric.", "The remaining notes are on the crystal's structure and ground state.", "At its size, the gap in r²SCAN is typically 20 to 40% too narrow, by our tests, and can be under half the real one."]}, "run_times": {"this_property": ["r²SCAN+SOC single point with band energies, 5 runs (5 atoms, 144 k-points): from 5 s (bands at 4 k-points) to 12 s (bands at 18 k-points) on 4 vCPUs, summing to 39 s.", "r²SCAN+SOC single point with band energies, 3 runs (5 atoms, 144 k-points): from 11 s (bands at 196 k-points) to 13 s (bands at 255 k-points) on 16 vCPUs, summing to 35 s.", "Gaussian-process model of a hybrid's correction to the bands, 3 runs: 1 to 2 s each on 4 vCPUs (AMD EPYC), summing to 5 s.", "HSE06+SOC single point with band energies, 2 runs (5 atoms, 108 k-points, light settings): 52 s (bands at 25 k-points) and 62 s (bands at 20 k-points) on 16 vCPUs.", "BoltzTraP2, band interpolation and Boltzmann transport (5 atoms, 7 bands, 582 irreducible k-points): 31 s on 4 vCPUs (AMD EPYC).", "BoltzTraP2, band interpolation and search for valleys (5 atoms, 7 bands, 582 irreducible k-points): 27 s on 4 vCPUs (AMD EPYC).", "Together these used 47 vCPU-minutes."]}}